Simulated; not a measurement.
{"formula": "Ca5Sn2As6", "space_group": "Pbam", "property": "electronic permittivity and Born charges", "method": {"name": "HSE06 perturbation theory, with the ions held, on the structure from r²SCAN+rVV10", "program": "dft", "known_error": "In our tests of HSE06 on 19 crystals without moments, the electronic permittivity was typically 2% from the measured one, and at worst 35% too low."}, "notes": ["The structure's stability wasn't tested in HSE06.", "The values leave out spin–orbit coupling."], "caution": "Some of these results are doubtful; see the notes after them.", "structure": {"cell": {"a": 11.806, "b": 13.577, "c": 4.124}, "sites": [["Ca", "2a", 0, 0, 0], ["Ca", "4g", 0.1234, 0.2396, 0], ["Ca", "4g", 0.128, 0.5656, 0], ["Sn", "4h", 0.2141, 0.8927, 0.5], ["As", "4g", 0.1259, 0.7982, 0], ["As", "4h", 0.0674, 0.3877, 0.5], ["As", "4h", 0.1693, 0.0808, 0.5]], "relaxed_in": "r²SCAN+rVV10", "starting_structure": "a calculated one from the Materials Project"}, "values": {"electronic_permittivity": null, "refractive_index": null, "principal_refractive_indices": null, "birefringence": null, "reflectance_below_the_gap": null, "electronic_polarisability_Å3_per_formula_unit": null, "electronic_permittivity_tensor": null, "born_charges_e": null}, "ground_state": {"method": "r²SCAN+rVV10", "program": "dft", "energy_above_hull_meV_per_atom": 0, "magnetic_order": "none"}, "notes_on_the_results": {"notes": ["Those differ slightly, which adds to the error of any difference between the runs, and can by itself fail a check.", "The numbers that follow are only as calculated, and are too unsure to count as results. The response to a field didn't converge with the k-points of our usual mesh, and no finer one was run.", "Electronic permittivity ε∞, with the ions held: 9.53 along a, 9.95 along b and 9.41 along c, with a mean of 9.63. Well below the gap and above the vibrations, the mean gives a refractive index of 3.103, and the birefringence is 0.086.", "Born charges in e, as means over directions, with their range over an element's sites: Ca +1.96 to +2.73, Sn +2.08, As −3.01 to −2.23.", "Where the gap without exact exchange is narrow or closed, as it is here, HSE06's electronic permittivity can be far off.", "The remaining notes are on the crystal's structure and ground state.", "At its size, the gap in r²SCAN+rVV10 is typically 20 to 40% too narrow, by our tests, and can be under half the real one."]}, "run_times": {"this_property": ["HSE06 single point (26 atoms, 12 k-points): 71 s on 16 vCPUs (Intel Xeon).", "HSE06 DFPT permittivity and Born charges with their ground state (26 atoms, 12 k-points): 71 min on 32 vCPUs (Intel Xeon).", "r²SCAN DFPT permittivity and Born charges with their ground state (26 atoms, 12 k-points): 4.4 min on 16 vCPUs (AMD EPYC).", "r²SCAN DFPT permittivity and Born charges with their ground state (26 atoms, 72 k-points, further k-points of its own for the field's response): 5.9 min on 16 vCPUs (AMD EPYC).", "Together these used 41 vCPU-hours."]}}